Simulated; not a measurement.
{"material": "amorphous Hf₆₂Zr₃₈ oxynitride with 47% N", "nominal_atomic_percent": {"Hf": 23.67, "N": 29.06, "O": 32.77, "Zr": 14.51}, "how_its_cells_were_made": "The learned potential PET-MAD-S 1.6 cooled 6 melts of about 99 atoms (starting temperature 4400 to 4500 K) at 97 to 290 K/ps, with its pressure corrected to DFT's, to 45% of their starting temperature, and then to 300 K in a few ps. VASP, in r²SCAN+rVV10 without spin, then relaxed each glass's atoms and volume at 0 K. Springs kept the hot anions from pairing. So fast a quench leaves more disorder than a real glass has, and the composition may really crystallise or unmix.", "remarks": ["Some of these results are doubtful; see the notes after them."], "cell": "Number 3 of 5. One cell's values scatter about the glass's.", "atoms_in_the_cell": {"Hf": 23, "N": 28, "O": 32, "Zr": 14}, "structure": {"method": "A learned potential's quench, last relaxed in r²SCAN+rVV10 by our DFT code.", "cubic_cell_side_angstrom": 10.848, "positions_angstrom": {"Hf": [[0.74, 1.41, 0.23], [9.76, 4.32, 2.63], [7.2, 3.6, 7.19], [4.3, 7.05, 1.3], [5.61, 0.3, 6.78], [0.22, 7.16, 5.97], [3.76, 3.7, 9.35], [8.8, 1.43, 4.64], [10.26, 6.8, 0.36], [9.14, 1.26, 8.11], [5.9, 1.37, 3.78], [3.11, 0.44, 8.91], [5.37, 10.08, 0.9], [3.2, 5.1, 3.87], [8.48, 1.19, 0.8], [0.39, 9.02, 9.17], [2.79, 10.29, 3.43], [3.74, 2.03, 1.33], [6.3, 4.64, 4.22], [8.27, 8.5, 8.0], [5.42, 8.04, 4.02], [5.12, 8.4, 8.75], [10.53, 3.98, 6.01]], "N": [[2.98, 4.39, 7.62], [2.16, 6.58, 4.91], [9.03, 7.99, 1.69], [7.64, 2.86, 10.8], [1.26, 8.11, 7.57], [1.1, 7.51, 10.27], [4.37, 0.61, 10.59], [10.11, 2.94, 4.1], [7.05, 0.05, 10.85], [7.09, 1.54, 7.88], [0.12, 5.88, 2.12], [5.04, 6.06, 3.36], [9.1, 3.66, 7.84], [3.98, 9.91, 7.68], [7.82, 5.06, 2.87], [1.69, 9.29, 5.08], [2.71, 3.5, 2.55], [2.11, 1.07, 4.69], [2.69, 6.08, 2.04], [4.58, 8.53, 10.63], [6.88, 7.39, 9.04], [9.88, 1.74, 9.9], [4.38, 1.88, 8.13], [8.51, 5.51, 0.14], [4.65, 0.43, 2.52], [2.37, 2.63, 10.54], [1.23, 9.33, 2.32], [10.8, 3.1, 1.34]], "O": [[10.07, 1.67, 6.35], [5.72, 3.17, 2.81], [1.99, 0.99, 1.95], [0.45, 5.51, 7.16], [7.03, 0.32, 5.15], [6.12, 8.28, 1.9], [1.81, 1.21, 7.38], [9.23, 7.6, 6.61], [6.63, 9.59, 7.59], [7.35, 2.94, 5.21], [1.36, 10.65, 9.85], [5.82, 5.96, 0.48], [4.41, 9.66, 4.92], [3.68, 8.46, 2.74], [7.34, 7.99, 4.4], [0.31, 5.03, 10.05], [10.17, 0.21, 1.26], [6.65, 5.28, 6.12], [4.4, 4.2, 5.32], [5.06, 3.22, 0.16], [3.73, 7.02, 8.11], [5.68, 4.32, 8.41], [9.36, 8.21, 9.77], [10.44, 7.93, 4.06], [1.59, 3.64, 5.23], [3.05, 5.38, 10.29], [9.89, 5.49, 4.86], [7.87, 1.33, 2.78], [10.1, 10.78, 4.36], [4.85, 7.31, 5.88], [9.7, 10.16, 7.97], [4.73, 1.61, 5.41]], "Zr": [[10.19, 9.58, 2.63], [7.34, 7.36, 0.19], [1.68, 4.62, 0.92], [1.52, 7.44, 3.09], [3.1, 2.56, 6.35], [3.14, 8.46, 6.28], [9.46, 3.88, 9.93], [1.76, 6.21, 8.72], [6.75, 4.32, 1.08], [4.69, 5.51, 6.97], [0.82, 0.09, 5.87], [6.05, 1.67, 9.8], [1.21, 2.38, 3.4], [8.72, 6.96, 3.55]]}}, "density": {"method": "The volume that VASP's r²SCAN+rVV10 gave after the learned potential's quench.", "known_error": "It was 4% from the measured density (root mean square) in 45 oxide glasses and dense films.", "g_per_cm3": 8.18}, "thermal_conductivity": {"method": "Calculated by the harmonic theory of Allen and Feldman, in r²SCAN+rVV10 without spin, by our plane-wave PAW DFT code. That relaxed the cell's atoms again at its volume, to 0.003 eV/Å, and found its force constants by perturbation theory, at 500 eV and Γ. They were interpolated to 4×4×4 wavevectors, with the long-ranged forces of the Born charges. A mode's diffusivity sums its couplings to the others by the heat flux, and we gave that sum's delta function a Gaussian's standard deviation of 1.2 meV, which is four spacings of the lower half of the modes. The modes have Bose–Einstein statistics, and the structure is frozen at every temperature. Anharmonicity, the long free paths of sound waves, any electrons' heat and a film's interfaces are left out.", "known_error": "It usually reads low, and it failed its check on films. For about 55 bulk oxide glasses at room temperature, it gave a median 0.8 of the measured value, and 0.65 to 1.1 for eight in ten. About a quarter of those were measured as diffusivities, which we multiplied by our own heat capacities. For 19 oxide and nitride films the median was 0.8 too, but that range was 0.5 to 1.6, and it predicted the changes between one laboratory's films no better than assuming none. In–Zn and In–Ga–Zn oxides read 0.45 to 0.75, and no oxide of Hf or Zr could be checked. Other temperatures are nearly unchecked, and the cold values can be much lower still, as Si₃N₄'s was at 100 K.", "at_300_k_w_per_m_k": 0.798, "along_x_y_and_z_at_300_k_w_per_m_k": [0.833, 0.756, 0.806], "by_temperature_w_per_m_k": {"100 K": 0.404, "150 K": 0.547, "200 K": 0.657, "250 K": 0.739, "300 K": 0.798, "400 K": 0.873, "500 K": 0.915, "600 K": 0.941}}, "dielectric_response": {"method": "Perturbation theory in r²SCAN+rVV10 by our DFT code, on a shifted 2×2×2 mesh, with the ions' part from the harmonic modes at Γ. One soft mode can dominate that part in a cell.", "known_error": "These weren't themselves checked against measurements. In 356 oxide cells both constants were a median 2% above those of a method in VASP, whose static constant erred by about 25% against measured oxides. That one was 1.6 to 1.8 times too high for five of nine films with much La or Zr, and only 0.4 to 0.6 of the four highest measured constants, those of Nb₂O₅, SrTa₂O₆, LaLuO₃ and a bismuth borate.", "electronic_dielectric_constant": 5.93, "static_dielectric_constant": 24.5, "mean_born_charges_e": {"Hf": 4.85, "N": -3.28, "O": -2.73, "Zr": 4.83}}, "notes_on_the_results": {"remarks": ["2 of the 6 melts showed Bragg peaks at first, and ended amorphous only when cooled again, faster.", "1 of the 6 melts ended with crystallites or stacked layers, and is left out."]}, "run_times": ["r²SCAN+rVV10 relaxation, perturbation theory with a field and Allen–Feldman sums in our DFT code (97 atoms): 801 s on 16 vCPUs (AMD EPYC)."]}